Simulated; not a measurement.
{"formula": "V5Pd", "space_group": "Cmmm", "property": "plasma frequency and Fermi velocity", "method": {"name": "r²SCAN", "program": "The DFT code and BoltzTraP2 26.3.1", "known_error": "In our tests on 28 metals, its plasma frequencies missed the measured ones by 13% in the median and were mostly too high, most of all in the magnets Fe and FeSn, at 1.7 and 2.6 times the measured."}, "notes": ["BoltzTraP2 interpolated the bands from 1512 irreducible k-points. The sums over the Fermi surface are at 300 K, without spin–orbit coupling. The plasma frequency is Drude's, unscreened. All electrons are taken to have one mean free path λ, which isn't calculated. Correlations that make electrons heavier are left out.", "These are the figures of the magnetic order that is given, and can change much with that order."], "caution": "The crystal's structure or ground state is in some doubt; see the notes after the results.", "values": {"plasma_frequency_eV": 3.68, "rms_fermi_velocity_1e5_m_per_s": 2.99, "resistivity_times_mean_free_path_1e-16_ohm_m2": 11.7, "lowest_plasma_frequency_eV": 2.74, "highest_plasma_frequency_eV": 4.1, "resistivity_times_mean_free_path_along_best_axis_1e-16_ohm_m2": 9.46, "resistivity_times_mean_free_path_along_worst_axis_1e-16_ohm_m2": 20.5}, "structure": {"cell": {"a": 4.349, "b": 12.336, "c": 3.035}, "sites": [["V", "2a", 0, 0, 0], ["V", "4i", 0, 0.3243, 0], ["V", "4j", 0, 0.166, 0.5], ["Pd", "2c", 0.5, 0, 0.5]], "relaxed_in": "r²SCAN", "starting_structure": "a calculated one from the Open Quantum Materials Database"}, "ground_state": {"method": "r²SCAN", "program": "dft", "energy_above_hull_meV_per_atom": 23, "magnetic_order": "antiferromagnetic"}, "notes_on_the_results": {"notes": ["The plasma frequency is 4.10 eV along c, 4.04 along a and 2.74 along b, with a root mean square of 3.68.", "The resistivity times λ is 9.46 × 10⁻¹⁶ Ω m² along c, 9.92 along a and 20.5 along b, with a harmonic mean of 11.7.", "The remaining notes are on the crystal's structure and ground state.", "The crystal lies 23 meV per atom above another structure of this formula, one built by analogy with a form of V₅Mn, in space group C2/m.", "Only some starts reach its moments, and DFT often gives such a metal moments that the real one lacks, so this one's may not be real."]}, "run_times": {"this_property": ["r²SCAN single point with band energies, 10 runs (12 atoms, 512 k-points, spin-polarised): from 21 s (bands at 96 k-points) to 57 s (bands at 504 k-points) on 16 vCPUs, summing to 5.7 min.", "BoltzTraP2, band interpolation and Boltzmann transport, 4 runs (12 atoms): from 6 s (24 bands, 96 irreducible k-points) to 17 s (26 bands, 1,512 irreducible k-points) on 4 vCPUs (Intel Xeon), summing to 36 s.", "Together these used 94 vCPU-minutes."]}}